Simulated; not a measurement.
{"title": "Selective deposition: the packing of a layer of butanal on β-Si₃N₄(0001) with 6.0 OH and 6.0 NH per nm²", "series": [{"series": "Selective deposition: a layer of butanal on each surface", "what_changes": "the surface"}, {"series": "Selective deposition: a layer of each inhibitor on β-Si₃N₄(0001) with 6.0 OH and 6.0 NH per nm²", "what_changes": "the inhibitor"}], "layer": "a layer of C₄H₉O from butanal, held by C–O bonds, in place of some of the face's H", "equation": "butanal + H* → C₄H₉O*", "notation": "A star marks what is bound to the surface.", "method": {"slab": "The slab was cut from the bulk crystal, with five atomic planes. Its lowest layers are held at the bulk's places, and their cut bonds are capped with H. Its top was annealed with the learned potential PET-MAD-S 1.6, and r²SCAN+rVV10 then chose among several forms. For this record DFT relaxed all but the 60 held atoms of the slab's 150 (Si₄₅N₆₀H₃₆O₉), in a periodic cell of 13.16 by 13.16 Å at 120° (1.50 nm²) that is 27.5 Å high.", "dft": "Plane-wave PAW DFT, with a cutoff of 540 eV (around which the plane waves fade out), the Γ point alone, Gaussian smearing of 0.01 eV and a dipole correction. Each gas is one molecule in a box, at the same cutoff. Structures were converged on r²SCAN+rVV10's own forces, nearly always to 0.04 eV/Å, and to 0.1 unless a doubt says otherwise, by our optimiser, in which a learned potential only chooses the next point. Each energy is then a single point with a search for lower electronic states, magnetic ones included. The values in HSE06-D3(BJ), optB88-vdW, rev-vdW-DF2 and ωB97M-V are such single points on r²SCAN+rVV10's structures, and not those methods' own minima or saddles.", "form": "Its form is the product of a first reaction on the clean face: addition of the face's O–H across its C=O bond.", "search": "Molecules were added one at a time, from 765 starts in all, which the potential PET-MAD (PET-MAD-S 1.6, learned from r²SCAN without spin), with D3(BJ) added, relaxed and ranked. In that search each took the lowest site that was left, and the earlier ones kept theirs, though DFT may have preferred other sites at each coverage. The best were also annealed from 450 K with a second learned potential. At each listed coverage DFT took a few steps from the best few of each search, and relaxed the lowest. A lower packing may exist."}, "known_errors": ["This method's transition states missed our check against measurements: r²SCAN+rVV10 put 18 of 19, mostly of small molecules on silicon and metals, lower against the gas than experiments do, and was off by 0.38 eV on average (76% of their mean size, or 3.7 decades in a rate at 250 °C), and rev-vdW-DF2 by 0.30 eV (59%). A second check judged r²SCAN+rVV10's mean errors by pass marks that we fixed beforehand. Its measurements are mostly of small molecules, and its desorptions mostly of weakly bound ones, near 200 K. The 55 free-energy barriers to desorption from metals were 22% off, mostly too high, which passes, but is no better than guessing one value for all (rev-vdW-DF2 was 30% off, mostly too low, and misses). Without Au and Ag r²SCAN+rVV10's error is 32%, which would miss. The 31 on bare oxides and graphite were 18% off, which passes (rev-vdW-DF2 was 29% off, and misses). The 20 prefactors of desorption were 1.5 decades off, mostly too high, which only just passes, but is no better than guessing one value for all. The 16 free-energy barriers to a first reaction on metals were 26% off, mostly too low, which misses (rev-vdW-DF2 was 26% off, mostly too low, and misses). The 14 free-energy barriers to a layer's decomposition on metals were 51% off, mostly too high, which misses, and is no better than guessing one value for all (rev-vdW-DF2 was 50% off, and misses). The worst was four times too high, in a perfect layer that left its fragments no free site, and 3 more layers gave no value. The 10 chances that a precursor reacts at a collision were 4.2 decades off, too high in 8, which misses, and is no better than guessing one value for all (rev-vdW-DF2 was 4.0 decades off, too high in 8, and misses). About half of those references are our estimates from the dose that saturates a face, whereas the calculation is for its best site. The 12 chances that H₂ or CH₄ reacts at a collision with a metal were 1.6 decades off, too high in 12, which passes (rev-vdW-DF2 was 1.0 decades off, too high in 10, and passes). The 43 full layers' densities were 27% off, which misses. On metals the outcome was right for 42 of 43 molecules that react on heating, and 18 of 27 that leave whole, which misses. Another 5 of its slowest cases hadn't ended. No rate was checked for a precursor of Mo, Ru or Hf, on a native oxide, or for any precursor on a layer.", "Of 30 random early layers that were searched again, twice as hard and from another seed, 28 (nine on conductors) were compared in r²SCAN+rVV10, as the other two had since been given another form. The full layer's count changed in 10 (36%), by one molecule in seven and by two in three, so its density is rough. At the same coverage the mean energy of adding moved by 0.05 eV on average (4% of its mean size), either way. The first molecule's moved by over 0.1 eV in five, and by 0.69 eV (32%) at most.", "The crystal's own narrow channels run straight through the slab, to its held back. Its lowest empty level lies at its back.", "Every molecule takes one form, that of the first on the clean face, and counts only if it lies about as close to the face as that. Later reactions, such as further bonds to the face or cross-links, are left out, as are the barriers to adding each molecule. The cell holds a whole number of molecules, so the density comes in steps of 0.67 per nm². A real layer has disorder and gaps that so small a cell can't show.", "Energies are electronic ones, extrapolated to no smearing, with no zero-point, thermal or entropy terms and no spin–orbit coupling. They hold for this slab and coverage, and the slab's size wasn't varied for this case.", "These are calculated steps on ideal slabs, and no forecast of whether or where a film grows, even where the methods agree. A rule that we built on such steps called 22 of 50 published cases of selective deposition rightly (44%), where always saying “no selectivity” gets 25.", "The hydroxylated Si₃N₄ slab isn't in its lowest form. The values here count from the slab as it was prepared, unless they say otherwise."], "coverages": {"about": "An energy of adding is the equation's, for each molecule that was added since the row before, and is negative where that is favourable. Heights are those of each molecule's top atom above the clean face's four highest heavy atoms. The hidden share and the widest opening (a circle's diameter) are of the molecules' van der Waals spheres, seen from straight above. The spacing is the mean distance to the nearest molecule's foot. Charges are Bader's, for each molecule's largest fragment. All but the energies are r²SCAN+rVV10's.", "in_order": [{"molecules": 0, "per_nm2": 0.0, "protons_on_the_face": {"N–H": 9, "O–H": 9}, "dipole_e_Å": -1.21, "levels_from_the_vacuum_eV": {"highest_filled": -6.61, "lowest_empty": -1.93}}, {"molecules": 1, "per_nm2": 0.7, "energy_of_adding_eV": {"r²SCAN+rVV10": -0.89, "rev-vdW-DF2": -0.76, "optB88-vdW": -0.87, "HSE06-D3(BJ)": -0.92, "ωB97M-V": -0.93}, "bonds_to_the_face": {"C–O": {"for_each_molecule": 1.0, "mean_Å": 1.43}}, "hydrogen_bonds": {"the face's O–H to its O": {"for_each_molecule": 1.0, "mean_Å": 1.83}, "its O–H to the face's O": {"for_each_molecule": 1.0, "mean_Å": 2.0}}, "heights_Å": [4.0], "spacing_Å": 13.2, "hidden_share": 0.21, "widest_opening_Å": 8.7, "charge_e": 0.61, "protons_on_the_face": {"N–H": 9, "O–H": 8}, "dipole_e_Å": -0.86, "levels_from_the_vacuum_eV": {"highest_filled": -6.19, "lowest_empty": -1.51}}, {"molecules": 2, "per_nm2": 1.3, "bonds_to_the_face": {"C–O": {"for_each_molecule": 1.0, "mean_Å": 1.43}}, "hydrogen_bonds": {"the face's O–H to its O": {"for_each_molecule": 1.0, "mean_Å": 1.82}, "its O–H to the face's O": {"for_each_molecule": 1.0, "mean_Å": 1.98}}, "heights_Å": [4.0, 4.0], "spacing_Å": 7.6, "hidden_share": 0.41, "widest_opening_Å": 7.4, "charge_e": 0.6, "protons_on_the_face": {"N–H": 9, "O–H": 7}, "dipole_e_Å": -0.57, "levels_from_the_vacuum_eV": {"highest_filled": -5.84, "lowest_empty": -1.16}}, {"molecules": 3, "per_nm2": 2.0, "bonds_to_the_face": {"C–O": {"for_each_molecule": 1.0, "mean_Å": 1.42}}, "hydrogen_bonds": {"the face's O–H to its O": {"for_each_molecule": 1.0, "mean_Å": 1.83}, "its O–H to the face's O": {"for_each_molecule": 1.0, "mean_Å": 1.97}}, "heights_Å": [4.0, 4.0, 4.1], "spacing_Å": 7.6, "hidden_share": 0.62, "widest_opening_Å": 2.9, "charge_e": 0.6, "protons_on_the_face": {"N–H": 9, "O–H": 6}, "dipole_e_Å": -0.32, "levels_from_the_vacuum_eV": {"highest_filled": -5.54, "lowest_empty": -0.86}}, {"molecules": 4, "per_nm2": 2.7, "bonds_to_the_face": {"C–O": {"for_each_molecule": 1.0, "mean_Å": 1.42}}, "hydrogen_bonds": {"the face's N–H to its O": {"for_each_molecule": 0.2, "mean_Å": 2.12}, "the face's O–H to its O": {"for_each_molecule": 0.8, "mean_Å": 1.83}, "its O–H to the face's O": {"for_each_molecule": 0.8, "mean_Å": 1.87}}, "heights_Å": [3.5, 3.9, 4.0, 4.9], "spacing_Å": 4.5, "hidden_share": 0.76, "widest_opening_Å": 2.9, "charge_e": 0.6, "protons_on_the_face": {"N–H": 9, "O–H": 5}, "dipole_e_Å": -0.18, "levels_from_the_vacuum_eV": {"highest_filled": -5.37, "lowest_empty": -0.7}}, {"molecules": 5, "per_nm2": 3.3, "bonds_to_the_face": {"C–O": {"for_each_molecule": 1.0, "mean_Å": 1.42}}, "hydrogen_bonds": {"the face's N–H to its O": {"for_each_molecule": 0.2, "mean_Å": 2.06}, "the face's O–H to its O": {"for_each_molecule": 0.4, "mean_Å": 1.83}, "its O–H to the face's O": {"for_each_molecule": 0.6, "mean_Å": 1.89}, "its O–H to the face's N": {"for_each_molecule": 0.2, "mean_Å": 2.2}}, "heights_Å": [4.0, 4.5, 4.8, 4.9, 5.0], "spacing_Å": 4.2, "hidden_share": 0.85, "widest_opening_Å": 2.7, "charge_e": 0.6, "protons_on_the_face": {"N–H": 9, "O–H": 4}, "dipole_e_Å": -0.23, "levels_from_the_vacuum_eV": {"highest_filled": -5.43, "lowest_empty": -0.75}}, {"molecules": 6, "per_nm2": 4.0, "bonds_to_the_face": {"C–O": {"for_each_molecule": 1.0, "mean_Å": 1.42}}, "hydrogen_bonds": {"the face's N–H to its O": {"for_each_molecule": 0.3, "mean_Å": 2.11}, "the face's O–H to its O": {"for_each_molecule": 0.3, "mean_Å": 1.84}, "its O–H to the face's O": {"for_each_molecule": 0.5, "mean_Å": 1.81}, "its O–H to the face's N": {"for_each_molecule": 0.2, "mean_Å": 2.14}}, "heights_Å": [4.6, 4.6, 4.8, 4.9, 5.7, 5.8], "spacing_Å": 4.2, "hidden_share": 0.88, "widest_opening_Å": 2.2, "charge_e": 0.59, "protons_on_the_face": {"N–H": 9, "O–H": 3}, "dipole_e_Å": 0.04, "levels_from_the_vacuum_eV": {"highest_filled": -5.11, "lowest_empty": -0.44}}, {"molecules": 7, "per_nm2": 4.7, "bonds_to_the_face": {"C–O": {"for_each_molecule": 1.0, "mean_Å": 1.42}}, "hydrogen_bonds": {"the face's N–H to its O": {"for_each_molecule": 0.3, "mean_Å": 2.01}, "the face's O–H to its O": {"for_each_molecule": 0.1, "mean_Å": 1.81}, "its O–H to the face's O": {"for_each_molecule": 0.4, "mean_Å": 1.8}, "its O–H to the face's N": {"for_each_molecule": 0.1, "mean_Å": 2.02}}, "heights_Å": [4.4, 4.8, 5.0, 5.3, 5.7, 5.8, 5.8], "spacing_Å": 4.2, "hidden_share": 0.95, "widest_opening_Å": 1.5, "charge_e": 0.59, "protons_on_the_face": {"N–H": 9, "O–H": 2}, "dipole_e_Å": 0.05, "levels_from_the_vacuum_eV": {"highest_filled": -5.09, "lowest_empty": -0.44}}, {"molecules": 8, "per_nm2": 5.3, "bonds_to_the_face": {"C–O": {"for_each_molecule": 1.0, "mean_Å": 1.43}}, "hydrogen_bonds": {"the face's N–H to its O": {"for_each_molecule": 0.6, "mean_Å": 2.1}, "the face's O–H to its O": {"for_each_molecule": 0.1, "mean_Å": 1.8}, "its O–H to the face's O": {"for_each_molecule": 0.6, "mean_Å": 1.81}, "its O–H to the face's N": {"for_each_molecule": 0.2, "mean_Å": 2.09}}, "heights_Å": [5.0, 5.2, 5.2, 5.2, 5.8, 5.8, 5.8, 5.8], "spacing_Å": 4.2, "hidden_share": 0.94, "widest_opening_Å": 2.1, "charge_e": 0.58, "protons_on_the_face": {"N–H": 9, "O–H": 1}, "dipole_e_Å": -0.04, "levels_from_the_vacuum_eV": {"highest_filled": -5.19, "lowest_empty": -0.52}}, {"molecules": 9, "per_nm2": 6.0, "is": "the full layer", "bonds_to_the_face": {"C–O": {"for_each_molecule": 1.0, "mean_Å": 1.44}}, "hydrogen_bonds": {"the face's N–H to its O": {"for_each_molecule": 0.6, "mean_Å": 2.06}, "its O–H to the face's O": {"for_each_molecule": 0.7, "mean_Å": 1.79}, "its O–H to the face's N": {"for_each_molecule": 0.2, "mean_Å": 2.09}}, "heights_Å": [5.1, 5.2, 5.2, 5.3, 5.8, 5.8, 5.8, 5.8, 5.8], "spacing_Å": 4.1, "hidden_share": 1.0, "widest_opening_Å": 0.3, "charge_e": 0.57, "protons_on_the_face": {"N–H": 9}, "dipole_e_Å": -0.07, "levels_from_the_vacuum_eV": {"highest_filled": -5.23, "lowest_empty": -0.57}}, {"molecules": 10, "per_nm2": 6.7, "is": "one more than the full layer", "bonds_to_the_face": {"C–O": {"for_each_molecule": 0.9, "mean_Å": 1.43}, "C–N": {"for_each_molecule": 0.1, "mean_Å": 1.51}}, "hydrogen_bonds": {"the face's N–H to its O": {"for_each_molecule": 0.6, "mean_Å": 2.02}, "its O–H to the face's O": {"for_each_molecule": 0.5, "mean_Å": 1.79}, "its O–H to the face's N": {"for_each_molecule": 0.3, "mean_Å": 2.07}}, "heights_Å": [4.6, 5.2, 5.3, 5.7, 5.7, 5.8, 5.9, 5.9, 5.9, 6.0], "spacing_Å": 3.6, "hidden_share": 1.0, "widest_opening_Å": 0.3, "charge_e": 0.56, "protons_on_the_face": {"N–H": 8}, "dipole_e_Å": -0.08, "levels_from_the_vacuum_eV": {"highest_filled": -5.22, "lowest_empty": -0.58}}]}, "full_layer": {"criterion": "By our own criterion the layer is full once further molecules would each gain over 0.5 eV less than the first, on average. That is the least limit that we use.", "molecules": 9, "per_nm2": 6.0, "count_by_each_method_among_the_listed_coverages": {"r²SCAN+rVV10": 9, "rev-vdW-DF2": 9, "optB88-vdW": 9, "HSE06-D3(BJ)": 8, "ωB97M-V": 9}}, "values": [{"quantity": "the energy of adding the first molecule", "eV": {"r²SCAN+rVV10": -0.89, "rev-vdW-DF2": -0.76, "optB88-vdW": -0.87, "HSE06-D3(BJ)": -0.92, "ωB97M-V": -0.93}, "agreement": "The slab's 5 methods with dispersion agree on the sign, and span 0.17 eV, or 19% of r²SCAN+rVV10's value."}, {"quantity": "the mean energy of adding a molecule, up to the full layer", "eV": {"r²SCAN+rVV10": -0.73, "rev-vdW-DF2": -0.56, "optB88-vdW": -0.72, "HSE06-D3(BJ)": -0.68, "ωB97M-V": -0.81}, "agreement": "The slab's 5 methods with dispersion agree on the sign, and span 0.25 eV, or 34% of r²SCAN+rVV10's value."}], "structure": {"about": "The full layer as r²SCAN+rVV10 relaxed it, in Å, without the hydrogens on carbon. The vacuum lies along +z.", "cell_in_the_plane": [[13.16, 0.0], [-6.58, 11.4]], "molecules": ["H 5.96 3.92 14.65; C 6.73 0.75 19.03; C 6.21 0.82 17.60; C 6.90 1.92 16.81; C 6.37 2.18 15.41; O 6.73 3.47 15.04", "H -0.61 7.63 14.79; C -0.13 5.30 19.27; C -0.51 6.00 17.97; C 0.08 5.28 16.77; C -0.34 5.83 15.42; O 0.09 7.13 15.26", "H 6.00 11.59 14.70; C 6.67 8.19 18.92; C 6.23 8.31 17.46; C 6.83 9.52 16.79; C 6.35 9.80 15.37; O 6.76 11.07 15.02", "H 10.38 3.31 14.08; C 11.28 0.56 18.95; C 10.67 0.55 17.55; C 11.17 1.71 16.70; C 10.56 1.86 15.32; O 10.96 3.12 14.84", "H 8.18 7.63 15.40; C 9.18 4.16 19.08; C 8.61 5.15 18.07; C 9.04 4.83 16.65; C 8.37 5.72 15.63; O 8.76 7.03 15.90", "H 3.78 7.13 14.08; C 4.51 4.26 18.89; C 4.02 4.27 17.45; C 4.52 5.49 16.69; C 3.95 5.67 15.30; O 4.35 6.93 14.84", "H 1.36 11.39 15.36; C 2.54 8.04 19.10; C 1.94 8.99 18.08; C 2.35 8.64 16.65; C 1.65 9.49 15.62; O 1.96 10.82 15.87", "H -2.74 11.05 14.46; C -2.18 8.96 19.23; C -2.69 9.55 17.92; C -2.08 8.87 16.71; C -2.59 9.36 15.37; O -2.15 10.68 15.14", "H 0.71 3.48 15.21; C 2.18 0.82 19.22; C 1.78 1.67 18.03; C 2.34 1.17 16.70; C 2.07 2.12 15.55; O 0.78 2.61 15.65"], "atoms_of_the_face_that_they_are_bonded_to": "O 2.23 1.45 14.28; O 2.10 9.07 14.31; O 8.75 5.30 14.31; O 4.44 4.66 14.42; O 11.04 0.85 14.43; O -2.07 8.50 14.36; O 0.23 4.99 14.40; O 6.90 1.23 14.46; O 6.90 8.83 14.46"}, "notes_on_the_results": {"doubts": ["By r²SCAN+rVV10 this form wouldn't be taken up in 100 s at 100 Pa and then stay for a second, between 100 and 300 °C, so the layer may not form."]}, "run_times": ["search for a layer's packing with the learned potential PET-MAD and D3(BJ), 10 runs (164 to 290 atoms): 285 to 1,294 s each on 32 vCPUs (AMD EPYC, Intel Xeon).", "r²SCAN+rVV10 relaxation, with the learned potential PET-MAD choosing the steps, 3 runs (150 to 254 atoms): 29 to 213 s each on 16 vCPUs (AMD EPYC, Intel Xeon).", "r²SCAN+rVV10 single point, with a search for lower electronic states, 13 runs (150 to 280 atoms): 49 to 464 s each on 16 vCPUs (AMD EPYC, Intel Xeon).", "anneals by molecular dynamics, and relaxations with a learned potential, and not DFT, 10 runs (163 to 280 atoms): 68 to 188 s each on one shared H100.", "r²SCAN+rVV10 start of a relaxation, with the learned potential PET-MAD choosing the steps, 50 runs (163 to 280 atoms): 30 to 215 s each on 16 vCPUs (AMD EPYC, Intel Xeon).", "r²SCAN+rVV10 relaxation of a molecule in the DFT code, with the learned potential PET-MAD choosing the steps (13 atoms): 26 s on 8 vCPUs (AMD EPYC).", "r²SCAN+rVV10 single point of a molecule in the DFT code, with a search for lower electronic states (13 atoms): 25 s on 8 vCPUs (AMD EPYC).", "search for a layer's weakest molecule with the learned potential PET-MAD and D3(BJ) (276 atoms): 178 s on 16 vCPUs (AMD EPYC).", "rev-vdW-DF2 single point, with a search for lower electronic states, 11 runs (150 to 280 atoms): 42 to 191 s each on 16 vCPUs (AMD EPYC, Intel Xeon).", "optB88-vdW single point, with a search for lower electronic states, 11 runs (150 to 280 atoms): 45 to 419 s each on 16 vCPUs (AMD EPYC, Intel Xeon).", "HSE06-D3(BJ) single point, with a search for lower electronic states, 5 runs (150 to 280 atoms): 16 to 20 s each on one H100.", "ωB97M-V single point, with a search for lower electronic states, 5 runs (150 to 280 atoms): 27 to 45 s each on one H100.", "HSE06-D3(BJ) single point, with a search for lower electronic states, 6 runs (163 to 228 atoms): 238 to 659 s each on 16 vCPUs (AMD EPYC, Intel Xeon).", "ωB97M-V single point, with a search for lower electronic states, 6 runs (163 to 228 atoms): 706 to 3,001 s each on 16 vCPUs (AMD EPYC, Intel Xeon).", "rev-vdW-DF2 single point of a molecule in the DFT code, with a search for lower electronic states (13 atoms): 36 s on 8 vCPUs (AMD EPYC).", "optB88-vdW single point of a molecule in the DFT code, with a search for lower electronic states (13 atoms): 39 s on 8 vCPUs (AMD EPYC).", "HSE06-D3(BJ) single point of a molecule in the DFT code, with a search for lower electronic states (13 atoms): 35 s on 8 vCPUs (Intel Xeon).", "ωB97M-V single point of a molecule in the DFT code, with a search for lower electronic states (13 atoms): 126 s on 8 vCPUs (AMD EPYC)."]}